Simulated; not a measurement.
{"material": "amorphous SiO₂/largely crystalline HfO₂ with an oxide layer of 50% Al and 50% La", "family": "dipole layers between amorphous silica and largely crystalline hafnia", "design": {"dopant": "Al", "codopant": "La", "share": 50}, "added_cations_1e14_per_cm2": {"Al": 3.63, "La": 3.63}, "method": "Learned potentials made this structure. NEP89 quenched the two films, and PET-MAD relaxed them, and then, with every mass set to 25 u, melted the middle of the stack at 5000 K, held it at 3200 K for 4.5 ps, cooled it to 1400 K in 9 ps and then to 100 K, and relaxed it. r²SCAN at 500 eV (PAW, Γ point, dipole correction) then relaxed it for up to 12 steps, towards 0.12 eV/Å. Atoms tagged 0 stayed where the potentials put them, and those tagged 2 moved as one body. The undoped stacks' and crystalline oxides' values were calculated beforehand in the DFT code, with the same PAW files. A threshold shift is the vacuum step of a blank, which is the same stack with a layer of HfO₂, less this stack's.", "check_against_measurements": "This method missed its check: for six elements, differences between mean shifts were 0.32 V off, where 0.25 was allowed and predicting no change gives 0.44. That supports a large change's direction, and not its size. The other quantities are unchecked. Measured with Al alone, in other stacks: +40 mV for each 10¹⁴/cm² (Suarez-Segovia et al., IEEE Electron Device Letters), and +0.12 V for 0.56 nm of its oxide (Zheng et al., IEEE Transactions on Electron Devices, 2022).", "limits": "There is no silicon channel, gate metal or fixed charge, and the layer was put at the interface by hand. The potentials have no explicit long-range electrostatics. PET-MAD's energies favour large dipoles more than r²SCAN's do, so it probably exaggerates differences between layers. The slab's free faces can set its gap. The melt's height is fixed by an assumed volume for each oxide, which the added thickness mostly repeats.", "note": "This is one small glass. Its step scatters from glass to glass by 0.6 to 1.2 V, depending on the layer, so only the mean of many is a prediction. A state's shares are as the DFT code divides it among the atoms, and another division would give other shares.", "zero_of_the_shifts": "The blank only adds HfO₂ to HfO₂, which should shift nothing, yet its vacuum step lies 0.26 ± 0.05 V from that of the stack with no layer, for an unknown cause. So the zero of these shifts is unsure by about that much, and those from the blank were mostly more negative than the measured ones.", "threshold_shift_of_all_cells_V": {"mean": -0.405, "standard_error": 0.08, "cells": 128, "mean_from_the_stack_with_no_layer": -0.14}, "r2SCAN": {"vacuum_step_hafnia_less_silica_eV": -1.064, "slab_gap_eV": 3.993, "highest_filled_state_shares": {"Si": 0.0, "O": 0.95, "Hf": 0.04, "La": 0.0, "Al": 0.0}, "lowest_empty_state_shares": {"Si": 0.01, "O": 0.12, "Hf": 0.0, "La": 0.87, "Al": 0.0}, "threshold_shift_V": -1.078, "largest_force_left_eV_per_angstrom": 0.065, "dopants": {"Al": {"effective_coordination_number": 3.94, "oxygen_bond_angstrom": 1.768, "share_of_its_oxygens_on_Si": 0.5, "share_of_its_oxygens_on_Hf": 0.43}, "La": {"effective_coordination_number": 4.94, "oxygen_bond_angstrom": 2.459, "share_of_its_oxygens_on_Si": 0.74, "share_of_its_oxygens_on_Hf": 0.37}}, "Si_O_Si_bridges": 38, "oxygens_on_one_Si": 20, "O_O_bonds": 0}, "structure_from_the_learned_potentials": {"cell_angstrom": [10.5, 10.5, 29.0], "elements": "Si Si O O O Si O Si Si O O Si O O Si O O O O O O Si O O Si Si Si Si O O O Si O O O O Si O Si O O O O O Si O O O Si O O Si O Si O O Si O O O Si O Si O O O O O Si O Si O Hf O Hf O O O O O O O O O Hf Hf Hf Hf O O O O O O O Hf Hf Hf O O O O O Hf Hf O O O O Hf O Hf O O O Hf O Hf Hf O Hf O O Hf O O O O Hf Hf Hf O Hf O O O O O Hf O Hf O O O O La O O Al O O O Al Al Al La O La O O O O La O", "tags": "11010011101110000100101101000010011000100000001101111100010111110011101111111111112121212122211211222122222122221212212212121221212111212111122211111111111111111111", "positions_angstrom": [[9.35, 6.188, 15.819], [5.746, 7.561, 9.447], [6.332, 1.3, 5.158], [3.523, 6.684, 15.189], [5.314, 8.679, 8.366], [4.929, 1.329, 6.012], [5.072, 2.252, 11.362], [10.459, 5.411, 13.215], [10.065, 2.556, 13.997], [9.841, 3.925, 6.885], [0.293, 3.987, 13.846], [3.264, 10.124, 13.32], [2.27, 5.422, 10.007], [1.359, 10.039, 5.405], [8.41, 9.022, 7.352], [3.289, 8.158, 5.585], [5.456, 6.79, 6.382], [8.273, 10.241, 11.31], [3.045, 9.826, 7.598], [9.927, 9.384, 6.923], [4.505, 6.643, 10.005], [8.284, 3.799, 7.347], [2.721, 1.935, 9.91], [3.008, 0.647, 12.071], [10.483, 0.13, 6.05], [8.047, 6.5, 11.979], [7.74, 1.018, 5.933], [6.879, 6.454, 7.076], [4.402, 2.863, 6.092], [0.426, 1.409, 6.92], [0.267, 1.073, 10.884], [3.821, 6.833, 6.364], [3.861, 0.31, 5.322], [2.784, 5.894, 17.568], [9.105, 5.284, 12.301], [8.003, 7.577, 6.747], [0.567, 2.962, 7.312], [3.082, 6.84, 7.843], [1.162, 2.265, 10.276], [7.867, 2.301, 6.919], [8.279, 9.181, 8.944], [9.19, 0.723, 5.179], [6.716, 6.516, 8.695], [3.444, 5.372, 5.738], [4.472, 10.071, 8.371], [1.948, 3.514, 6.737], [7.87, 3.591, 17.638], [4.42, 0.012, 9.916], [2.856, 9.693, 5.968], [7.568, 7.369, 13.26], [10.18, 6.426, 14.421], [3.455, 5.809, 9.021], [6.433, 8.357, 10.676], [6.368, 5.815, 15.512], [8.104, 3.951, 8.939], [0.556, 2.949, 8.93], [3.469, 4.04, 6.687], [6.781, 5.637, 11.441], [7.447, 10.14, 6.714], [9.019, 7.778, 16.079], [3.662, 5.496, 16.255], [0.757, 1.472, 14.041], [2.109, 4.843, 11.515], [1.178, 5.925, 12.306], [3.98, 4.497, 8.192], [5.157, 0.792, 7.546], [3.496, 4.741, 12.337], [8.81, 7.563, 10.992], [3.892, 1.259, 10.829], [7.414, 4.981, 6.651], [8.002, 8.903, 10.502], [3.14, 3.971, 15.98], [7.608, 7.024, 19.714], [10.142, 5.338, 16.89], [7.32, 0.911, 19.807], [7.928, 5.418, 15.554], [0.458, 9.921, 16.345], [9.26, 2.559, 15.376], [8.262, 10.336, 16.206], [3.98, 0.708, 14.342], [4.106, 4.65, 19.317], [9.462, 2.698, 20.104], [2.372, 9.568, 23.833], [5.814, 7.792, 20.3], [2.37, 2.884, 22.308], [2.506, 3.843, 18.321], [5.869, 8.133, 22.313], [9.464, 9.233, 17.596], [4.12, 6.73, 21.827], [6.06, 2.662, 20.208], [9.372, 9.564, 23.838], [7.62, 9.252, 22.02], [2.369, 1.508, 23.78], [9.34, 0.229, 19.03], [5.622, 0.013, 19.943], [4.122, 0.219, 23.405], [7.734, 1.833, 16.363], [9.684, 4.071, 18.46], [2.37, 6.759, 23.783], [0.62, 9.252, 22.017], [0.623, 6.731, 21.826], [6.082, 1.958, 15.3], [0.62, 4.002, 22.015], [5.87, 2.885, 22.308], [7.621, 0.218, 23.406], [2.368, 4.317, 23.834], [7.619, 6.732, 21.827], [6.42, 5.534, 19.146], [4.119, 1.481, 21.824], [7.621, 5.468, 23.406], [0.623, 1.48, 21.822], [9.371, 2.884, 22.307], [9.392, 8.065, 20.207], [5.872, 4.313, 23.837], [6.564, 9.958, 14.105], [4.12, 5.468, 23.408], [7.622, 1.48, 21.823], [8.088, 8.927, 14.502], [0.621, 5.468, 23.405], [9.371, 6.755, 23.78], [0.604, 1.365, 19.631], [4.121, 4.002, 22.02], [2.433, 7.513, 20.104], [9.371, 8.134, 22.312], [2.251, 0.159, 19.246], [4.124, 9.254, 22.016], [9.37, 1.504, 23.776], [0.732, 2.623, 18.059], [2.372, 8.135, 22.31], [3.936, 1.118, 19.697], [0.621, 0.219, 23.404], [9.157, 5.678, 19.488], [4.248, 6.654, 19.626], [4.131, 2.42, 18.174], [5.87, 9.562, 23.842], [4.521, 7.764, 17.984], [9.371, 4.315, 23.835], [2.354, 2.604, 20.157], [5.878, 3.702, 18.518], [1.055, 4.912, 19.257], [0.523, 6.807, 19.685], [5.872, 1.502, 23.775], [7.621, 4.002, 22.018], [5.868, 6.754, 23.783], [5.708, 5.105, 14.196], [4.832, 6.822, 12.819], [4.137, 8.885, 12.853], [9.668, 9.915, 13.582], [0.566, 10.357, 14.657], [0.529, 7.986, 18.053], [2.024, 9.524, 14.19], [6.312, 7.447, 15.702], [5.926, 8.453, 17.186], [9.589, 0.575, 12.099], [5.455, 0.264, 15.164], [2.542, 8.468, 16.778], [1.287, 3.455, 11.405], [7.306, 3.449, 10.91], [6.734, 1.514, 18.059], [5.325, 5.17, 16.671], [5.032, 9.815, 16.54], [9.047, 2.171, 12.733], [4.182, 3.094, 13.98], [7.465, 8.428, 18.162]]}, "structure_after_r2SCAN": {"cell_angstrom": [10.5, 10.5, 29.0], "elements": "Si Si O O O Si O Si Si O O Si O O Si O O O O O O Si O O Si Si Si Si O O O Si O O O O Si O Si O O O O O Si O O O Si O O Si O Si O O Si O O O Si O Si O O O O O Si O Si O Hf O Hf O O O O O O O O O Hf Hf Hf Hf O O O O O O O Hf Hf Hf O O O O O Hf Hf O O O O Hf O Hf O O O Hf O Hf Hf O Hf O O Hf O O O O Hf Hf Hf O Hf O O O O O Hf O Hf O O O O La O O Al O O O Al Al Al La O La O O O O La O", "tags": "11010011101110000100101101000010011000100000001101111100010111110011101111111111112121212122211211222122222122221212212212121221212111212111122211111111111111111111", "positions_angstrom": [[9.378, 6.234, 15.783], [5.75, 7.561, 9.446], [6.332, 1.3, 5.158], [3.562, 6.75, 15.148], [5.314, 8.679, 8.366], [4.929, 1.329, 6.012], [5.095, 2.259, 11.356], [10.47, 5.447, 13.187], [10.1, 2.592, 13.955], [9.841, 3.925, 6.885], [0.32, 4.025, 13.809], [3.292, 10.174, 13.314], [2.261, 5.423, 9.983], [1.359, 10.039, 5.405], [8.41, 9.022, 7.352], [3.289, 8.158, 5.585], [5.456, 6.79, 6.382], [8.299, 10.229, 11.311], [3.045, 9.826, 7.598], [9.927, 9.384, 6.923], [4.503, 6.648, 9.998], [8.284, 3.799, 7.347], [2.747, 1.961, 9.896], [3.021, 0.687, 12.063], [10.483, 0.13, 6.05], [8.045, 6.514, 11.972], [7.74, 1.018, 5.933], [6.879, 6.454, 7.076], [4.402, 2.863, 6.092], [0.426, 1.409, 6.92], [0.3, 1.067, 10.867], [3.821, 6.833, 6.364], [3.861, 0.31, 5.322], [2.83, 5.927, 17.526], [9.105, 5.302, 12.298], [8.003, 7.577, 6.747], [0.567, 2.962, 7.312], [3.082, 6.84, 7.843], [1.183, 2.27, 10.266], [7.867, 2.301, 6.919], [8.279, 9.181, 8.944], [9.19, 0.723, 5.179], [6.716, 6.516, 8.695], [3.444, 5.372, 5.738], [4.472, 10.071, 8.371], [1.948, 3.514, 6.737], [7.906, 3.625, 17.584], [4.423, 0.02, 9.913], [2.856, 9.693, 5.968], [7.59, 7.412, 13.238], [10.212, 6.47, 14.388], [3.455, 5.811, 9.017], [6.434, 8.364, 10.673], [6.399, 5.877, 15.473], [8.104, 3.951, 8.939], [0.556, 2.949, 8.93], [3.469, 4.04, 6.687], [6.784, 5.65, 11.436], [7.447, 10.14, 6.714], [9.053, 7.819, 16.05], [3.7, 5.554, 16.203], [0.786, 1.507, 14.021], [2.101, 4.854, 11.492], [1.18, 5.956, 12.263], [3.98, 4.497, 8.192], [5.157, 0.792, 7.546], [3.49, 4.765, 12.309], [8.81, 7.552, 10.964], [3.909, 1.277, 10.818], [7.414, 4.981, 6.651], [8.008, 8.899, 10.5], [3.191, 4.029, 15.909], [7.642, 7.038, 19.656], [10.176, 5.377, 16.847], [7.363, 0.934, 19.745], [7.956, 5.47, 15.514], [0.483, 9.98, 16.328], [9.281, 2.612, 15.325], [8.293, 10.37, 16.173], [4.003, 0.758, 14.336], [4.141, 4.663, 19.266], [9.506, 2.715, 20.042], [2.412, 9.571, 23.77], [5.854, 7.812, 20.24], [2.41, 2.886, 22.245], [2.544, 3.87, 18.253], [5.909, 8.135, 22.25], [9.506, 9.254, 17.567], [4.16, 6.732, 21.764], [6.094, 2.68, 20.145], [9.411, 9.567, 23.775], [7.659, 9.254, 21.958], [2.409, 1.51, 23.717], [9.391, 0.257, 18.993], [5.666, 0.041, 19.876], [4.162, 0.221, 23.342], [7.77, 1.863, 16.31], [9.717, 4.095, 18.404], [2.41, 6.761, 23.72], [0.66, 9.254, 21.955], [0.663, 6.733, 21.764], [6.124, 2.009, 15.257], [0.66, 4.004, 21.952], [5.91, 2.887, 22.245], [7.661, 0.22, 23.343], [2.408, 4.319, 23.771], [7.658, 6.734, 21.764], [6.436, 5.566, 19.082], [4.159, 1.483, 21.761], [7.66, 5.47, 23.344], [0.662, 1.482, 21.759], [9.41, 2.886, 22.244], [9.428, 8.082, 20.138], [5.911, 4.315, 23.774], [6.605, 10.034, 14.071], [4.16, 5.47, 23.346], [7.661, 1.482, 21.76], [8.102, 8.978, 14.476], [0.661, 5.47, 23.343], [9.411, 6.757, 23.718], [0.65, 1.391, 19.566], [4.16, 4.005, 21.957], [2.475, 7.536, 20.04], [9.41, 8.136, 22.249], [2.302, 0.19, 19.156], [4.163, 9.257, 21.954], [9.41, 1.506, 23.713], [0.775, 2.65, 17.996], [2.411, 8.137, 22.248], [3.981, 1.145, 19.635], [0.661, 0.221, 23.341], [9.196, 5.691, 19.444], [4.294, 6.668, 19.572], [4.17, 2.44, 18.104], [5.91, 9.564, 23.779], [4.56, 7.803, 17.94], [9.411, 4.317, 23.772], [2.395, 2.618, 20.094], [5.908, 3.722, 18.458], [1.092, 4.933, 19.194], [0.565, 6.821, 19.628], [5.911, 1.505, 23.712], [7.661, 4.005, 21.955], [5.907, 6.756, 23.72], [5.734, 5.162, 14.165], [4.81, 6.864, 12.798], [4.197, 8.958, 12.854], [9.702, 9.944, 13.566], [0.594, 10.396, 14.64], [0.572, 8.008, 18.0], [2.055, 9.57, 14.176], [6.352, 7.508, 15.668], [5.959, 8.503, 17.153], [9.617, 0.578, 12.075], [5.486, 0.319, 15.134], [2.582, 8.541, 16.785], [1.293, 3.461, 11.392], [7.346, 3.448, 10.936], [6.781, 1.549, 18.005], [5.356, 5.239, 16.63], [5.082, 9.87, 16.51], [9.09, 2.196, 12.689], [4.217, 3.131, 13.936], [7.494, 8.464, 18.122]]}, "run_times": ["melt and quench of 2 cells with the learned potential PET-MAD, 64 runs (164 atoms): 2,289 to 4,539 s each on 4 vCPUs (AMD EPYC, Intel Xeon).", "r²SCAN relaxation, 128 runs (164 atoms): 127 to 995 s each on 16 vCPUs (AMD EPYC, Intel Xeon).", "HSE06 single point, 4 runs (164 atoms): 463 to 758 s each on 16 vCPUs (AMD EPYC)."]}